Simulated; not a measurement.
{"formula": "ZrMo2", "space_group": "Fd-3m", "property": "formation and cohesive energy", "units": {"formation energy": "eV per atom", "cohesive energy": "eV per atom"}, "notes": ["The measured volume is a single paper's, mostly at room temperature, and other papers' can differ from it by 1 or 2%.", "These energies are for 0 K, without zero-point motion, and without spin–orbit coupling unless their method names it.", "The starting structure is a measured one from the Crystallography Open Database, with 6 atoms in the primitive cell.", "Each ground state has the lowest of a few collinear magnetic orders, which needn't be the real crystal's.", "A method without structure_from relaxed the crystal itself. Its time sums all of its runs on this crystal, with any search of magnetic orders. A method with structure_from starts from that ground state, whose runs its time leaves out, and so does one with relaxed_again_from, which then relaxes the crystal by its own method. Runs on elements and free atoms, which many crystals share, are mostly left out too. Machines differ, so like runs' times can differ severalfold. K-points are counted before symmetry."], "calculated": {"learned potentials": [{"method": "MACE-MPA-0 (a learned potential that was trained on PBE), at its own relaxed structure and not DFT's", "program": "UPET 0.3.1; MACE 0.3.16; ASE 3.30", "values": {"formation energy": -0.136}, "vCPU_hours": 0.21, "longest_run": "The learned potentials MACE-MPA-0, PET-MAD, PET-OMat and PET-OMATPES, relaxation in each (1 atom): 24 s on 4 vCPUs (AMD EPYC)", "time_is_shared_with": ["PET-MAD", "PET-OMATPES", "PET-OMat"]}, {"method": "PET-MAD (a learned potential that was trained on r²SCAN), at its own relaxed structure and not DFT's", "program": "UPET 0.3.1; MACE 0.3.16; ASE 3.30", "values": {"formation energy": -0.132}, "vCPU_hours": 0.21, "longest_run": "The learned potentials MACE-MPA-0, PET-MAD, PET-OMat and PET-OMATPES, relaxation in each (1 atom): 24 s on 4 vCPUs (AMD EPYC)", "time_is_shared_with": ["PET-OMATPES", "PET-OMat", "MACE-MPA-0"]}, {"method": "PET-OMat (a learned potential that was trained on PBE), at its own relaxed structure and not DFT's", "program": "UPET 0.3.1; MACE 0.3.16; ASE 3.30", "values": {"formation energy": -0.134}, "vCPU_hours": 0.21, "longest_run": "The learned potentials MACE-MPA-0, PET-MAD, PET-OMat and PET-OMATPES, relaxation in each (1 atom): 24 s on 4 vCPUs (AMD EPYC)", "time_is_shared_with": ["PET-MAD", "PET-OMATPES", "MACE-MPA-0"]}, {"method": "PET-OMATPES (a learned potential that was trained on r²SCAN), at its own relaxed structure and not DFT's", "program": "UPET 0.3.1; MACE 0.3.16; ASE 3.30", "values": {"formation energy": -0.135}, "vCPU_hours": 0.21, "longest_run": "The learned potentials MACE-MPA-0, PET-MAD, PET-OMat and PET-OMATPES, relaxation in each (1 atom): 24 s on 4 vCPUs (AMD EPYC)", "time_is_shared_with": ["PET-MAD", "PET-OMat", "MACE-MPA-0"]}], "the local density approximation": [{"method": "LDA", "program": "our DFT code", "notes": ["Its PAW files were made for PBE, and in tests two programs' LDA formation energies typically differed by 0.01 eV per atom, and by 0.02 in oxides."], "values": {"formation energy": -0.124}, "volume_above_measured_percent": -4.0, "magnetic_order": "none", "vCPU_hours": 0.024, "longest_run": "Our DFT code, LDA relaxation (6 atoms, 7×7×7 k-mesh, 4 steps): 6 s on 4 vCPUs (AMD EPYC)"}], "GGAs": [{"method": "BLYP", "program": "our DFT code", "values": {"formation energy": -0.16}, "volume_above_measured_percent": 4.6, "magnetic_order": "none", "vCPU_hours": 0.028, "longest_run": "Our DFT code, BLYP relaxation (6 atoms, 7×7×7 k-mesh, 6 steps): 7 s on 4 vCPUs (AMD EPYC)"}, {"method": "PBE", "program": "VASP 6.6.1", "values": {"formation energy": -0.136}, "volume_above_measured_percent": 0.9, "magnetic_order": "none"}, {"method": "PBE", "program": "our DFT code", "values": {"formation energy": -0.137}, "volume_above_measured_percent": 1.0, "magnetic_order": "none", "vCPU_hours": 0.026, "longest_run": "Our DFT code, PBE relaxation (6 atoms, 7×7×7 k-mesh, 4 steps): 5 s on 4 vCPUs (AMD EPYC)"}, {"method": "PBEsol", "program": "our DFT code", "values": {"formation energy": -0.129}, "volume_above_measured_percent": -2.1, "magnetic_order": "none", "vCPU_hours": 0.026, "longest_run": "Our DFT code, PBEsol relaxation (6 atoms, 7×7×7 k-mesh, 5 steps): 7 s on 4 vCPUs (AMD EPYC)"}, {"method": "PBEsol", "program": "VASP 6.6.1", "values": {"formation energy": -0.126}, "volume_above_measured_percent": -2.2, "magnetic_order": "none"}, {"method": "revPBE", "program": "our DFT code", "values": {"formation energy": -0.139}, "volume_above_measured_percent": 2.2, "magnetic_order": "none", "vCPU_hours": 0.033, "longest_run": "Our DFT code, revPBE relaxation (6 atoms, 7×7×7 k-mesh, 5 steps): 9 s on 4 vCPUs (Intel Xeon)"}, {"method": "RPBE", "program": "our DFT code", "values": {"formation energy": -0.14}, "volume_above_measured_percent": 2.6, "magnetic_order": "none", "vCPU_hours": 0.029, "longest_run": "Our DFT code, RPBE relaxation (6 atoms, 7×7×7 k-mesh, 5 steps): 7 s on 4 vCPUs (AMD EPYC)"}], "GGAs with dispersion forces": [{"method": "BEEF-vdW", "program": "VASP 6.6.1", "values": {"formation energy": -0.126}, "volume_above_measured_percent": 1.3, "magnetic_order": "none"}, {"method": "optB86b-vdW", "program": "VASP 6.6.1", "values": {"formation energy": -0.128}, "volume_above_measured_percent": -0.9, "magnetic_order": "none"}, {"method": "optB88-vdW", "program": "VASP 6.6.1", "values": {"formation energy": -0.138}, "volume_above_measured_percent": 0.5, "magnetic_order": "none"}, {"method": "PBE+D3", "program": "our DFT code", "values": {"formation energy": -0.117}, "volume_above_measured_percent": -2.0, "magnetic_order": "none", "vCPU_hours": 0.032, "longest_run": "Our DFT code, PBE+D3 relaxation (6 atoms, 7×7×7 k-mesh, 5 steps): 9 s on 4 vCPUs (Intel Xeon)"}, {"method": "rev-vdW-DF2", "program": "VASP 6.6.1", "values": {"formation energy": -0.128}, "volume_above_measured_percent": -0.7, "magnetic_order": "none"}, {"method": "revPBE+D3", "program": "our DFT code", "values": {"formation energy": -0.099}, "volume_above_measured_percent": -3.5, "magnetic_order": "none", "vCPU_hours": 0.032, "longest_run": "Our DFT code, revPBE+D3 relaxation (6 atoms, 7×7×7 k-mesh, 6 steps): 10 s on 4 vCPUs (Intel Xeon)"}, {"method": "rVV10", "program": "VASP 6.6.1", "values": {"formation energy": -0.118}, "volume_above_measured_percent": 3.0, "magnetic_order": "none"}, {"method": "vdW-DF-cx", "program": "VASP 6.6.1", "values": {"formation energy": -0.123}, "volume_above_measured_percent": -1.8, "magnetic_order": "none"}, {"method": "vdW-DF2", "program": "VASP 6.6.1", "values": {"formation energy": -0.138}, "volume_above_measured_percent": 6.7, "magnetic_order": "none"}, {"method": "vdW-DF3-opt2", "program": "VASP 6.6.1", "values": {"formation energy": -0.127}, "volume_above_measured_percent": -1.0, "magnetic_order": "none"}, {"method": "BEEF-vdW, with its ensemble's spread", "program": "VASP 6.6.1", "relaxed_again_from": "r²SCAN", "uncertainty_of_the_calculation": {"formation energy": 0.03}, "values": {"formation energy": -0.126}}], "meta-GGAs": [{"method": "LAK", "program": "VASP 6.6.1", "values": {"formation energy": -0.123}, "volume_above_measured_percent": 4.3, "magnetic_order": "none"}, {"method": "MS2", "program": "VASP 6.6.1", "values": {"formation energy": -0.107}, "volume_above_measured_percent": -0.8, "magnetic_order": "none"}, {"method": "OFR2", "program": "VASP 6.6.1", "notes": ["In our tests this functional took one or more elements, which it isn't run on, to energies that seem too low by over 0.1 eV per atom. A compound could do the same."], "values": {"formation energy": -0.139}, "volume_above_measured_percent": -1.1, "magnetic_order": "none"}, {"method": "revTPSS", "program": "VASP 6.6.1", "notes": ["In our tests this functional took one or more elements, which it isn't run on, to energies that seem too low by over 0.1 eV per atom. A compound could do the same."], "values": {"formation energy": -0.115}, "volume_above_measured_percent": -1.3, "magnetic_order": "none"}, {"method": "r²SCAN", "program": "our DFT code", "values": {"formation energy": -0.13, "cohesive energy": 5.78}, "volume_above_measured_percent": 0.4, "magnetic_order": "none", "vCPU_hours": 0.082, "longest_run": "Our DFT code, r²SCAN single point (6 atoms, 7×7×7 k-mesh, spin-polarised, light settings): 24 s on 4 vCPUs (Intel Xeon Platinum 8175M)", "notes_on_the_results": {"notes": ["Its formation energy is from ω-Zr (space group P6/mmm, lower in r²SCAN than its usual form) and bcc Mo (space group Im-3m)."]}}, {"method": "r²SCAN", "program": "VASP 6.6.1", "values": {"formation energy": -0.132, "cohesive energy": 5.77}, "volume_above_measured_percent": 0.2, "magnetic_order": "none", "notes_on_the_results": {"notes": ["Its formation energy is from ω-Zr (space group P6/mmm, lower in r²SCAN than its usual form) and bcc Mo (space group Im-3m)."]}}, {"method": "r²SCAN", "program": "ABINIT 10.8.3", "values": {"formation energy": -0.135}, "volume_above_measured_percent": 0.4, "magnetic_order": "none", "notes_on_the_results": {"notes": ["Its formation energy is from ω-Zr (space group P6/mmm, lower in r²SCAN than its usual form) and bcc Mo (space group Im-3m)."]}}, {"method": "r²SCAN+D3", "program": "our DFT code", "values": {"formation energy": -0.121}, "volume_above_measured_percent": -1.0, "magnetic_order": "none", "vCPU_hours": 0.056, "longest_run": "Our DFT code, r²SCAN+D3 relaxation (6 atoms, 7×7×7 k-mesh, 5 steps): 13 s on 4 vCPUs (Intel Xeon)"}, {"method": "r²SCAN+D4", "program": "our DFT code", "values": {"formation energy": -0.116}, "volume_above_measured_percent": -0.2, "magnetic_order": "none", "vCPU_hours": 0.042, "longest_run": "Our DFT code, r²SCAN+D4 relaxation (6 atoms, 7×7×7 k-mesh, 5 steps): 11 s on 4 vCPUs (AMD EPYC)"}, {"method": "r²SCAN+rVV10", "program": "our DFT code", "values": {"formation energy": -0.122, "cohesive energy": 6.12}, "volume_above_measured_percent": -0.3, "magnetic_order": "none", "vCPU_hours": 0.073, "longest_run": "Our DFT code, r²SCAN+rVV10 relaxation (6 atoms, 7×7×7 k-mesh, 5 steps): 20 s on 4 vCPUs (AMD EPYC)", "notes_on_the_results": {"notes": ["Its formation energy is from ω-Zr (space group P6/mmm, lower in r²SCAN+rVV10 than its usual form) and bcc Mo (space group Im-3m)."]}}, {"method": "r²SCAN-L", "program": "VASP 6.6.1", "notes": ["In our tests this functional took one or more elements, which it isn't run on, to energies that seem too low by over 0.1 eV per atom. A compound could do the same."], "values": {"formation energy": -0.135}, "volume_above_measured_percent": 0.8, "magnetic_order": "none"}, {"method": "SCAN", "program": "VASP 6.6.1", "values": {"formation energy": -0.138}, "volume_above_measured_percent": -0.5, "magnetic_order": "none"}], "hybrid functionals": [{"method": "B3LYP", "program": "our DFT code", "values": {"formation energy": -0.157}, "volume_above_measured_percent": 2.1, "magnetic_order": "ferromagnetic, too faint to trust", "vCPU_hours": 1.2, "longest_run": "Our DFT code, B3LYP relaxation (6 atoms, 5×5×5 k-mesh, spin-polarised, 5 steps): 1.9 min on 16 vCPUs (AMD EPYC)"}, {"method": "HSE06", "program": "our DFT code", "values": {"formation energy": -0.123}, "volume_above_measured_percent": -1.0, "magnetic_order": "none", "vCPU_hours": 0.61, "longest_run": "Our DFT code, HSE06 relaxation (6 atoms, 5×5×5 k-mesh, 5 steps): 50 s on 16 vCPUs (Intel Xeon)"}, {"method": "HSE06", "program": "VASP 6.6.1", "values": {"formation energy": -0.118}, "volume_above_measured_percent": -1.5, "magnetic_order": "ferromagnetic, too faint to trust"}, {"method": "HSE06+D3", "program": "our DFT code", "values": {"formation energy": -0.1}, "volume_above_measured_percent": -5.0, "magnetic_order": "none", "vCPU_hours": 0.61, "longest_run": "Our DFT code, HSE06+D3 relaxation (6 atoms, 5×5×5 k-mesh, 6 steps): 52 s on 16 vCPUs (AMD EPYC)"}, {"method": "HSEsol", "program": "our DFT code", "values": {"formation energy": -0.116}, "volume_above_measured_percent": -2.9, "magnetic_order": "none", "vCPU_hours": 0.78, "longest_run": "Our DFT code, HSEsol relaxation (6 atoms, 5×5×5 k-mesh, 5 steps): 50 s on 16 vCPUs (AMD EPYC)"}, {"method": "PBE0", "program": "our DFT code", "values": {"formation energy": -0.127}, "volume_above_measured_percent": -0.9, "magnetic_order": "ferromagnetic, too faint to trust", "vCPU_hours": 1.0, "longest_run": "Our DFT code, PBE0 relaxation (6 atoms, 5×5×5 k-mesh, spin-polarised, 5 steps): 85 s on 16 vCPUs (AMD EPYC)"}, {"method": "r²SCAN0", "program": "our DFT code", "values": {"formation energy": -0.119}, "volume_above_measured_percent": -1.1, "magnetic_order": "ferromagnetic, too faint to trust", "vCPU_hours": 1.3, "longest_run": "Our DFT code, r²SCAN0 relaxation (6 atoms, 5×5×5 k-mesh, spin-polarised, 5 steps): 1.9 min on 16 vCPUs (AMD EPYC)"}, {"method": "r²SCANh", "program": "our DFT code", "values": {"formation energy": -0.129}, "volume_above_measured_percent": -0.3, "magnetic_order": "ferromagnetic, too faint to trust", "vCPU_hours": 0.89, "longest_run": "Our DFT code, r²SCANh relaxation (6 atoms, 5×5×5 k-mesh, spin-polarised, 4 steps): 87 s on 16 vCPUs (AMD EPYC)"}], "the RPA": [{"method": "RPA", "program": "VASP 6.6.1", "structure_from": "r²SCAN", "qualified_as": {"formation energy": "from hcp Zr"}, "uncertainty_of_the_calculation": {"formation energy": 0.04, "cohesive energy": 0.12}, "notes": ["The RPA's orbitals, r²SCAN's and not PBEsol's, were chosen here partly because they matched measured energies and volumes slightly better, in tests that may have included this crystal."], "values": {"formation energy": -0.13, "cohesive energy": 6.34}}]}, "without_a_value": [{"methods": ["AM05 in VASP"], "why": "It gave no result. The electrons did not reach self-consistency."}, {"methods": ["PBE+U in our DFT code"], "why": "Our set-up doesn't run it: PBE+U's Hubbard U and elements' energies were fitted to oxides, and don't hold in an alloy."}, {"methods": ["AFQMC on cohesion, on r²SCAN in our DFT code"], "why": "Our set-up doesn't run it: As it's set up here, AFQMC walks closed shells at one k-point, so it takes only an insulator without moments, and this crystal isn't one."}, {"methods": ["diffusion Monte Carlo on cohesion, on r²SCAN in our DFT code"], "why": "Our set-up doesn't run it: As it's set up here, diffusion Monte Carlo takes only an insulator without moments, and this crystal isn't one."}]}